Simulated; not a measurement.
{"formula": "Ba3ScP3", "space_group": "P2_1/c", "property": "electric field gradients and quadrupole couplings", "method": {"name": "r²SCAN+rVV10", "program": "dft", "known_error": "In our tests on 74 crystals, 83 quadrupole couplings of various elements lay typically 10% from the measured ones, and within 25% four times in five, though small ones can be far off."}, "notes": ["The gradients are for atoms at rest. Vzz is the tensor's principal value of largest size. A coupling is the size of eQVzz/h, for the isotope's tabulated quadrupole moment Q (Stone, IAEA, INDC(NDS)-0833, 2021). A site's number counts its element's sites in the structure's order.", "The remaining notes are on the crystal's structure and ground state.", "The gap in r²SCAN+rVV10 is typically 20 to 30% too narrow, by our tests."], "caution": "Some of these results are doubtful; see the notes after them.", "values": {"sites": {"Ba1": {"Vzz_1e21_V_per_m2": 4.72, "asymmetry": 0.65, "isotope": "137Ba", "quadrupole_coupling_size_MHz": 26.9, "highest_NQR_line_MHz": 14.4}, "Ba2": {"Vzz_1e21_V_per_m2": -7.36, "asymmetry": 0.83, "isotope": "137Ba", "quadrupole_coupling_size_MHz": 42.0, "highest_NQR_line_MHz": 23.3}, "Ba3": {"Vzz_1e21_V_per_m2": -5.5, "asymmetry": 0.58, "isotope": "137Ba", "quadrupole_coupling_size_MHz": 31.4, "highest_NQR_line_MHz": 16.6}, "Sc": {"Vzz_1e21_V_per_m2": 2.65, "asymmetry": 0.36, "Vzz_axis": "at 80° to its shortest bond (to P)", "isotope": "45Sc", "quadrupole_coupling_size_MHz": 14.1, "highest_NQR_line_MHz": 2.98}, "P1": {"Vzz_1e21_V_per_m2": 3.04, "asymmetry": 0.48}, "P2": {"Vzz_1e21_V_per_m2": -2.42, "asymmetry": 0.67}, "P3": {"Vzz_1e21_V_per_m2": -3.48, "asymmetry": 0.39}}}, "structure": {"cell": {"a": 9.136, "b": 7.93, "c": 12.71, "beta": 95.85}, "sites": [["Ba", "4e", 0.0782, 0.1589, 0.1318], ["Ba", "4e", 0.3235, 0.7264, 0.7903], ["Ba", "4e", 0.3957, 0.2296, 0.9228], ["Sc", "4e", 0.1653, 0.5869, 0.0518], ["P", "4e", 0.0872, 0.0567, 0.3741], ["P", "4e", 0.2574, 0.6181, 0.5161], ["P", "4e", 0.3654, 0.0769, 0.6613]], "relaxed_in": "r²SCAN+rVV10", "starting_structure": "a calculated one from the Alexandria database"}, "ground_state": {"method": "r²SCAN+rVV10", "program": "dft", "energy_above_hull_meV_per_atom": 5, "magnetic_order": "none"}, "notes_on_the_results": {"notes": ["Where the asymmetry is near 1, Vzz's sign and axis say little.", "The remaining notes are on the crystal's structure and ground state.", "The crystal lies 5 meV per atom above another structure of this formula, one built by analogy with a form of Ba₃InAs₃, in space group Pnma."]}, "run_times": {"this_property": ["r²SCAN+rVV10 single point with electric field gradients (28 atoms, 48 k-points): 29 s on 16 vCPUs (AMD EPYC)."]}}